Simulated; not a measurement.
{"formula": "Li3NiCr3S8", "space_group": "R-3m", "property": "effective masses", "method": {"name": "r²SCAN without spin–orbit coupling or phonons, as the bare bands' conductivity masses, averaged over each edge's carriers at 300 K", "program": "The DFT code and BoltzTraP2 26.3.1", "known_error": "We have no test on magnets, whose masses depend strongly on the functional."}, "notes": ["A carrier's mass is the harmonic mean over directions.", "The distance to the next band is the least at one k-point, among the states within 0.1 eV of the edge.", "The masses are averaged over magnetic domains.", "The moments are held in their order, which a real crystal may have lost at 300 K. Another order, even of nearly the same energy, can halve or double a heavy mass.", "The remaining notes are on the crystal's structure and ground state.", "A non-collinear magnetic order, of which none was calculated, may be lower.", "r²SCAN can choose the wrong magnetic order, or give one to a crystal that really has none."], "caution": "Some of these results are doubtful; see the notes after them.", "structure": {"cell": {"a": 6.887, "c": 18.044}, "sites": [["Li", "9d", 0.5, 0, 0.5], ["Ni", "3a", 0, 0, 0], ["Cr", "9e", 0.5, 0, 0], ["S", "6c", 0, 0, 0.258], ["S", "18h", 0.1601, 0.8399, 0.0711]], "relaxed_in": "r²SCAN", "starting_structure": "a calculated one, made by putting other elements into a structure from the Materials Project or the Crystallography Open Database and relaxing it with the learned potential PET-OMat"}, "values": {"electron_mass_mₑ": 0.63, "electron_masses_by_direction_mₑ": {"in the ab plane": 0.55, "along c": 0.92}, "electron_density_of_states_mass_mₑ": 0.75, "effective_density_of_conduction_states_at_300_K_per_cm3": 1.6e+19, "distance_to_the_next_conduction_band_of_its_spin_eV": 0.02, "hole_mass_mₑ": 2.0, "hole_masses_by_direction_mₑ": {"in the ab plane": 1.4, "along c": 9.9}, "hole_density_of_states_mass_mₑ": 3.7, "effective_density_of_valence_states_at_300_K_per_cm3": 1.8e+20, "distance_to_the_next_valence_band_of_its_spin_eV": 0.0}, "ground_state": {"method": "r²SCAN", "program": "dft", "energy_above_hull_meV_per_atom": 48, "magnetic_order": "antiferromagnetic"}, "notes_on_the_results": {"notes": ["The gap of these bands, 0.31 eV, is well under HSE06's, 0.80, but HSE06 can overstate the gaps of such compounds, so either may be the nearer.", "The real crystal may be a metal, without these band edges.", "The magnetic cell is twice as large as the crystal's primitive cell. That folds the bands, so the next band can be the same one, brought from another wavevector.", "The remaining notes are on the crystal's structure and ground state.", "In its magnetic order, a distortion shifts atoms by up to 0.02 Å, which is averaged out in the structure that is given.", "Without a U, the gap in r²SCAN of a compound with moments on an open d shell can be several times too narrow."]}, "run_times": {"this_property": ["r²SCAN single point with band energies, 6 runs (30 atoms, 108 k-points, spin-polarised): from 84 s (bands at 39 k-points) to 6.2 min (bands at 256 k-points) on 16 vCPUs (Intel Xeon), summing to 24 min.", "BoltzTraP2, band interpolation and Boltzmann transport (30 atoms, 12 bands, 559 irreducible k-points): 18 s on 4 vCPUs (AMD EPYC).", "Together these used 6.4 vCPU-hours."]}}